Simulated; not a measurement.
{"formula": "Sc3Cu4Sn2", "space_group": "P-62m", "property": "relaxed structure and formation energy", "method": {"name": "r²SCAN", "program": "dft", "known_error": "On alloys and other crystals with few anions or none in our tests, it missed measured formation enthalpies by 0.05 eV per atom and volumes by 1.5% on average. Its competing phases and elements may have used any of our builds. Put on one zero, their energies agreed within 0.13 meV per atom in nine of ten, but about one magnetic run in fifty ended in another state."}, "notes": ["A learned potential took the relaxation's first steps, and DFT finished it. No distortion of lower symmetry was looked for, except any that an order of spins or orbitals brings, so the crystal may be unstable against one.", "The values with spin–orbit coupling rest on a further run, with no atom moved. All the others leave it out.", "The hull is built from a list of measured and predicted phases of these elements, in the same method. Most of those were relaxed by a learned potential and then loosely by DFT, which in a few left the potential's cell as it was.", "In our tests the cohesive energies of 22 transition metals missed by 0.4 eV per atom on average, and a compound carries its elements' errors in proportion.", "The states at the Fermi level are averaged over about 0.1 eV.", "A label such as Cu1 counts that element's sites, in the structure's order.", "The formation energy is relative to hcp Sc (ferromagnetic in r²SCAN, unlike the real metal; the moments lower that metal by about 40 meV per Sc atom), fcc Cu and grey Sn.", "Our list of phases has no other structure of this formula, so none was compared.", "r²SCAN puts grey tin, the reference for Sn, about 0.1 eV per atom too far below white tin, the metal (against the real difference in Mehl et al., arXiv:2010.07168). So a metal's formation energy can be about 0.1 eV too high for each Sn atom, as our fit to measured intermetallics also finds, with a wide scatter. That changes its energy above the hull only where elemental Sn is a competing phase."], "values": {"formation_energy_eV_per_atom": -0.39, "energy_above_hull_meV_per_atom": 101, "cohesive_energy_eV_per_atom": 4.19, "band_gap_eV": 0.0, "states_at_fermi_level_per_eV_per_atom": 0.61, "unenhanced_sommerfeld_coefficient_mJ_per_K2_per_mol_of_atoms": 1.45, "density_g_per_cm3": 6.49, "volume_Å3_per_atom": 17.81, "magnetic_order": "none", "formation_energy_with_spin_orbit_eV_per_atom": -0.391, "band_gap_with_spin_orbit_eV": 0.0, "states_at_fermi_level_with_spin_orbit_per_eV_per_atom": 0.62, "dimensions_of_bonding": 3, "is_polar": false, "nearest_neighbours_Å": {"Cu–Cu": 2.55, "Sc–Cu": 2.63, "Cu–Sn": 2.68}, "neighbours": {"Sc": "7 Cu (1 at 2.63, 4 at 3.09 and 2 at 3.30 Å), 4 Sn at 2.92 Å and 4 Sc at 3.55 Å", "Cu1": "6 Cu at 2.55 Å and 3 Sc at 2.63 Å", "Cu2": "4 Cu at 2.55 Å, 2 Sn at 2.68 Å and 6 Sc (4 at 3.09 and 2 at 3.30 Å)", "Sn": "3 Cu at 2.68 Å and 6 Sc at 2.92 Å"}, "shortest_distances_of_other_pairs_Å": {"Sn–Sn": 3.85}, "lowest_mixture_of_other_formulas": [{"formula": "ScCuSn", "space_group": "F-43m", "share_of_atoms": 0.517, "formation_energy_eV_per_atom": -0.607, "structure_is_by_analogy": true}, {"formula": "Sc2Cu7", "space_group": "C2/m", "share_of_atoms": 0.35, "formation_energy_eV_per_atom": -0.219, "structure_is_from": "our own calculations"}, {"formula": "Sc5Sn3", "space_group": "P6_3/mcm", "share_of_atoms": 0.133, "formation_energy_eV_per_atom": -0.753, "structure_is_from": "the Materials Project"}], "energy_above_that_mixture_meV_per_atom": 101}, "structure": {"cell": {"a": 6.666, "c": 4.164}, "sites": [["Sc", "3f", 0.394, 0, 0], ["Cu", "1a", 0, 0, 0], ["Cu", "3g", 0.7789, 0, 0.5], ["Sn", "2d", "1/3", "2/3", 0.5]], "relaxed_in": "r²SCAN", "before_relaxation": {"source": "a calculated one from the Open Quantum Materials Database", "space_group": "P-62m", "cell": {"a": 6.699, "c": 4.16}, "sites": [["Sc", "3f", 0.3967, 0, 0], ["Cu", "1a", 0, 0, 0], ["Cu", "3g", 0.7765, 0, 0.5], ["Sn", "2d", "1/3", "2/3", 0.5]]}}, "notes_on_the_results": {"notes": ["No lower state came from starting with parallel or opposed spins."]}, "run_times": {"relaxation_and_ground_state": ["The learned potential PET-MAD, first guess at the structure, which DFT may not use (9 atoms): 17 s on 4 vCPUs (AMD EPYC).", "r²SCAN single point, 11 runs: from 11 s (9 atoms, 243 k-points, light settings) to 46 s (18 atoms, 135 k-points, spin-polarised, light settings) on 4 vCPUs (Intel Xeon), summing to 4.0 min.", "r²SCAN single point, 3 runs (18 atoms, spin-polarised, light settings): from 21 s (162 k-points) to 30 s (180 k-points) on 16 vCPUs (AMD EPYC), summing to 73 s.", "r²SCAN relaxation (9 atoms, 324 k-points, 6 steps): 26 s on 4 vCPUs (Intel Xeon).", "r²SCAN single point with band energies (9 atoms, 360 k-points, bands at 134 k-points): 7 s on 16 vCPUs (AMD EPYC).", "r²SCAN single point with density of states (9 atoms, 175 k-points, 1,400-point k-mesh for the density of states): 22 s on 4 vCPUs (Intel Xeon).", "r²SCAN+SOC single point with density of states (9 atoms, 175 k-points, 1,400-point k-mesh for the density of states): 15 s on 16 vCPUs (AMD EPYC).", "Together these used 46 vCPU-minutes."]}}